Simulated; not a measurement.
{"reaction": "BeI2 → BeI + I", "what": "Loss of I from beryllium diiodide as a radical, in the gas", "about": "Each species is calculated as one uncharged molecule in vacuum, in its lowest form found, whatever its form in a real solid, liquid or vapour. Molecules are chosen to fill series, and some have never been made.", "series": ["Loss of I from MI2 as a radical, in the gas", "Loss of X from BeX2 as a radical, in the gas"], "method": {"program": "The DFT code, in Gaussian basis sets, with all electrons and scalar relativity (X2C).", "structures": "Shapes, conformers and spins were searched with the learned potential OrbMol-v2. The lowest few of each spin were then relaxed in PBE0-D3(BJ), which also gave the harmonic vibrations. That used x2c-TZVPPall on C and H, and the energies' basis on other atoms.", "energies": "Single points on those structures, each with a search for lower electronic states, in x2c-TZVPPall (quadruple zeta from K on) with added diffuse functions, and with no counterpoise correction. Open shells are unrestricted, and so is a singlet where that lowers it. Each species has the spin that is lowest in ωB97M-V, which is the main method. ωB97M(2) is a double hybrid.", "CCSD(T)": "On restricted Hartree–Fock orbitals, in x2c-TZVPPall, plus MP2's change on going to x2c-QZVPPall with added diffuse functions. Hf to Hg instead have cc-pwCVTZ-PP and cc-pwCVQZ-PP, with core potentials. The valence is correlated, with any shells just under it, and the rest is frozen. It isn't extrapolated to a complete basis.", "thermal_terms": "An ideal gas at 1 bar, of rigid rotors with PBE0-D3(BJ)'s unscaled harmonic vibrations. The entropy of modes under about 100 cm⁻¹ is damped by Grimme's formula. Only one conformer counts, so entropies and free energies of floppy molecules are rough. All the methods share these terms, and the spin–orbit shift.", "charges_and_bond_orders": "Intrinsic charges and spin populations come from the DFT code's own form of intrinsic atomic orbitals, and bond orders are Wiberg–Mayer indices in similar orbitals.", "spin_orbit_coupling": "Its shift is that of self-consistent two-component PBE0, in a triple-zeta basis with spin–orbit core potentials on heavy atoms. A light degenerate radical has its first-order lowering instead, and a free F, Cl or Br atom has its hydride's shift plus that lowering (an atom's from the DFT code's built-in PBE atom)."}, "check_against_measurements": "This reaction counts as unchecked, as the check had too few cases like it. On 36 measured main-group bond enthalpies (nearly all to H, halogens or alkyls, and none of them to Ga or In), ωB97M-V is off by a mean of 10 kJ/mol (3.1%), and passes the marks that were set beforehand.", "check_of_the_search": "Of 139 random reactions that were searched again, with 2.5 times the effort and other random starts, 0 of 263 species and 2 of 32 saddles came out over 4 kJ/mol lower. The largest fall in a barrier was 41 kJ/mol (13%). The reaction enthalpies moved by a mean of 0.1 kJ/mol (0.04%). That leaves out 1 whose repeat hadn't ended.", "products_less_reactants": {"enthalpy_at_298_K_kJ_per_mol": {"ωB97M-V": 385.4, "PBE0-D3(BJ)": 377.2, "r²SCAN-D4": 372.2, "ωB97M(2)": 382.2, "CCSD(T)": 384.4}, "agreement": "The 5 values agree on its sign. They span 13 kJ/mol, or 3% of ωB97M-V's.", "its_parts_kJ_per_mol": {"ωB97M-V electronic energy": 420.9, "spin–orbit shift": -32.3, "PBE0-D3(BJ) zero-point energy": -4.8, "heating to 298 K": 1.7}, "PBE0-D3(BJ)_entropy_at_298_K_J_per_mol_K": 127, "ωB97M-V_Gibbs_energy_at_1_bar_kJ_per_mol": {"298 K": 347, "500 K": 321, "700 K": 296}, "D3(BJ)_dispersion's_part_of_PBE0's_value_kJ_per_mol": 4.5}, "the_broken_bond_in_PBE0-D3(BJ)": {"ligand": "I", "distances_Å": {"Be–I": 2.159}, "bond_order": 0.66, "relaxed_force_constant_N_per_m": 208, "ligand's_intrinsic_charge_e": -0.67, "ligand's_Bader_charge_e": -0.81, "electronic_energy_to_part_the_unrelaxed_fragments_kJ_per_mol": 412, "their_relaxation_afterwards_kJ_per_mol": {"the rest": 0, "the ligand": 0}}, "ceilings_on_the_rate": {"method": "A rough ceiling, as no path was searched: the equilibrium constant, times the rate at which the two products would rejoin if every collision of hard spheres 5 Å across did so, and at most kT/h. A barrier to rejoining, a change of spin or the need to line up makes the real rate lower, perhaps by powers of ten. It's the forward rate alone, in the high-pressure limit, so a small molecule at a reactor's pressure can be far slower, and a surface far faster. The rates aren't checked against measurements, and an error of 10 kJ/mol changes one 8-fold at 300 °C. The methods share their entropies, whose error can be tenfold too, and isn't in the spread.", "200 °C": {"log10_of_the_rate_per_s": {"ωB97M-V": -26.2, "PBE0-D3(BJ)": -25.3, "r²SCAN-D4": -24.7, "ωB97M(2)": -25.8, "CCSD(T)": -26.1}, "spread_across_methods_in_powers_of_ten": 1.5, "in_ωB97M-V": {"set_by": "the products' parting", "ΔH_kJ_per_mol": 385, "log10_of_the_prefactor_of_exp(−ΔH/RT)_per_s": 16.3}}, "300 °C": {"log10_of_the_rate_per_s": {"ωB97M-V": -18.8, "PBE0-D3(BJ)": -18.1, "r²SCAN-D4": -17.6, "ωB97M(2)": -18.5, "CCSD(T)": -18.7}, "spread_across_methods_in_powers_of_ten": 1.2, "in_ωB97M-V": {"set_by": "the products' parting", "ΔH_kJ_per_mol": 385, "log10_of_the_prefactor_of_exp(−ΔH/RT)_per_s": 16.3}}, "400 °C": {"log10_of_the_rate_per_s": {"ωB97M-V": -13.6, "PBE0-D3(BJ)": -13.0, "r²SCAN-D4": -12.6, "ωB97M(2)": -13.4, "CCSD(T)": -13.5}, "spread_across_methods_in_powers_of_ten": 1.0, "in_ωB97M-V": {"set_by": "the products' parting", "ΔH_kJ_per_mol": 385, "log10_of_the_prefactor_of_exp(−ΔH/RT)_per_s": 16.2}}}, "species": [{"species": "BeI2", "name": "beryllium diiodide", "formula": "BeI2", "spin": "singlet", "starts_relaxed": {"by the learned potential": 8, "by DFT, until clearly higher": 3}, "in_PBE0-D3(BJ)": {"bonds_to_the_centre": [{"ligand": "I", "count": 2, "distances_Å": {"Be–I": 2.159}, "bond_order": 0.66, "relaxed_force_constant_N_per_m": 208, "ligand's_intrinsic_charge_e": -0.67}], "angles_degrees": {"I–Be–I": [180]}, "centre's_charge_e": {"intrinsic": 1.34, "Bader": 1.62}, "dipole_moment_D": 0.0, "highest_filled_level_eV": -8.01, "orbital_gap_eV": 6.99, "zero_point_energy_kJ_per_mol": 8.5, "entropy_at_298_K_J_per_mol_K": 291, "strongest_harmonic_infrared_bands_[cm⁻¹,km/mol]": [[178, 20], [889, 390]], "atoms_Å": "Be 0.000 0.000 0.000; I 2.020 -0.181 0.740; I -2.020 0.180 -0.739"}}, {"species": "BeI", "name": "beryllium monoiodide", "formula": "BeI", "spin": "doublet", "⟨S²⟩_in_ωB97M-V": 0.751, "starts_relaxed": {"by the learned potential": 8, "by DFT, until clearly higher": 1}, "in_PBE0-D3(BJ)": {"bonds_to_the_centre": [{"ligand": "I", "count": 1, "distances_Å": {"Be–I": 2.188}, "bond_order": 0.63, "relaxed_force_constant_N_per_m": 181, "ligand's_intrinsic_charge_e": -0.81}], "centre's_charge_e": {"intrinsic": 0.81, "Bader": 0.84}, "centre's_intrinsic_spin_population": 0.81, "dipole_moment_D": 0.61, "highest_filled_level_eV": -6.19, "orbital_gap_eV": 3.89, "zero_point_energy_kJ_per_mol": 3.6, "entropy_at_298_K_J_per_mol_K": 238, "strongest_harmonic_infrared_bands_[cm⁻¹,km/mol]": [[605, 101]], "atoms_Å": "Be 0.000 0.000 0.000; I 0.020 0.756 2.053"}}, {"species": "I", "name": "iodine atom", "formula": "I", "smiles": "[I]", "spin": "doublet", "⟨S²⟩_in_ωB97M-V": 0.753}], "run_times": ["search over shapes, conformers and spins, with the learned potential OrbMol-v2, 2 runs (2 to 3 atoms): 11 to 13 s each on 4 vCPUs (AMD EPYC).", "PBE0-D3(BJ) relaxations and vibrations, in the DFT code, 3 runs (1 to 3 atoms): 6 to 129 s each on 4 vCPUs (AMD EPYC).", "single points in four functionals, with PBE0's charges and bond orders, in the DFT code, 3 runs (1 to 3 atoms): 7 to 39 s each on 4 vCPUs (AMD EPYC).", "PBE0 single points without and with spin–orbit coupling, in the DFT code, 3 runs (1 to 3 atoms): 4 to 11 s each on 4 vCPUs (AMD EPYC).", "CCSD(T) in a triple-zeta basis, and MP2 in a quadruple-zeta one, in the DFT code (3 atoms): 12 s on 8 vCPUs (AMD EPYC).", "CCSD(T) in a triple-zeta basis, and MP2 in a quadruple-zeta one, in the DFT code, 2 runs (1 to 2 atoms): 5 to 16 s each on 4 vCPUs (AMD EPYC).", "PBE0-D3(BJ) single points of the two unrelaxed fragments, in the DFT code (2 atoms): 8 s on 4 vCPUs (AMD EPYC)."]}